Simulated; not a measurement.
{"reaction": "Mg(iPr-amd)2 + NH3 → Mg(NH2)(iPr-amd) + HiPr-amd", "what": "Exchange of iPr-amd in bis(N,N'-diisopropylacetamidinato)magnesium with NH3, in the gas", "ligands": {"iPr-amd": "N,N'-diisopropylacetamidinato", "NH2": "amido"}, "about": "Each species is calculated as one uncharged molecule in vacuum, in its lowest form found, whatever its form in a real solid, liquid or vapour. Molecules are chosen to fill series, and some have never been made.", "series": ["Exchange of iPr-amd in M(iPr-amd)2 with NH3, in the gas", "Exchange of X in MgX2 with NH3, in the gas", "Exchange of iPr-amd in Mg(iPr-amd)2 with a co-reactant, in the gas"], "method": {"program": "The DFT code, in Gaussian basis sets, with all electrons and scalar relativity (X2C).", "structures": "Shapes, conformers and spins were searched with the learned potential OrbMol-v2. The lowest few of each spin were then relaxed in PBE0-D3(BJ), which also gave the harmonic vibrations. That used x2c-TZVPPall on C and H, and the energies' basis on other atoms.", "energies": "Single points on those structures, each with a search for lower electronic states, in x2c-TZVPPall (quadruple zeta from K on) with added diffuse functions, and with no counterpoise correction. Open shells are unrestricted, and so is a singlet where that lowers it. Each species has the spin that is lowest in ωB97M-V, which is the main method. ωB97M(2) is a double hybrid.", "thermal_terms": "An ideal gas at 1 bar, of rigid rotors with PBE0-D3(BJ)'s unscaled harmonic vibrations. The entropy of modes under about 100 cm⁻¹ is damped by Grimme's formula. Only one conformer counts, so entropies and free energies of floppy molecules are rough. All the methods share these terms, and the spin–orbit shift.", "charges_and_bond_orders": "Intrinsic charges and spin populations come from the DFT code's own form of intrinsic atomic orbitals, and bond orders are Wiberg–Mayer indices in similar orbitals.", "spin_orbit_coupling": "Only degenerate radicals' first-order lowering is counted, from their PBE0 orbitals, or for a free atom from the DFT code's built-in PBE atom."}, "check_against_measurements": "This reaction counts as unchecked, as the check had too few cases like it. On 30 measured exchange enthalpies (nearly all the mean, per ligand, of replacing all of a centre's halides, methyls or hydrides with HF or water), ωB97M-V is off by a mean of 5 kJ/mol (11%), and passes the marks that were set beforehand.", "check_of_the_search": "Of 139 random reactions that were searched again, with 2.5 times the effort and other random starts, 0 of 263 species and 2 of 32 saddles came out over 4 kJ/mol lower. The largest fall in a barrier was 41 kJ/mol (13%). The reaction enthalpies moved by a mean of 0.1 kJ/mol (0.04%). That leaves out 1 whose repeat hadn't ended.", "products_less_reactants": {"enthalpy_at_298_K_kJ_per_mol": {"ωB97M-V": 116.1, "PBE0-D3(BJ)": 120.0, "r²SCAN-D4": 119.9, "ωB97M(2)": 118.8}, "agreement": "The 4 values agree on its sign. They span 4 kJ/mol, or 3% of ωB97M-V's.", "its_parts_kJ_per_mol": {"ωB97M-V electronic energy": 116.8, "spin–orbit shift": 0.0, "PBE0-D3(BJ) zero-point energy": 2.1, "heating to 298 K": -2.7}, "PBE0-D3(BJ)_entropy_at_298_K_J_per_mol_K": 65, "ωB97M-V_Gibbs_energy_at_1_bar_kJ_per_mol": {"298 K": 97, "500 K": 81, "700 K": 65}, "D3(BJ)_dispersion's_part_of_PBE0's_value_kJ_per_mol": 16.4}, "barrier": {"path": "One step, in the reactant's spin, in which one molecule of the co-reactant binds to the centre, and passes a hydrogen to the leaving ligand's donor atom. No other mechanism was searched, and one may be faster. Any complex of the two reactants isn't calculated here. Where a Lewis acid meets a base such as NH3 or H2O, the barrier from their complex can be higher by 100 kJ/mol or more.", "search": "It's the lowest found in 48 tries with the learned potential OrbMol-v2, refined in PBE0-D3(BJ). Only the potential's own saddle, which lies close by, was followed downhill to both sides.", "check_against_measurements": "This kind of step is unchecked, as the check had no such case. A check on 9 measured activation energies (of β-hydride elimination from alkyls of B, Al and Ga, and of the decay of SiH4, Si2H6 and GeH4) missed its marks, as only 5 gave a saddle in PBE0. With ωB97M-V added for such saddles, 9 of the same cases give one, and ωB97M-V is off by a mean of 10 kJ/mol (6.3%), and most on Si2H6, whose saddle lies under its products. Its changes between like molecules are 83% off, and too few are clear for a verdict.", "notes": ["The saddle lies below the separate reactants, which first bind to each other.", "In enthalpy the saddle lies below the separate products, so parting those takes more than this barrier."], "from_the_separate_reactants_to_the_saddle_without_tunnelling": {"enthalpy_at_298_K_kJ_per_mol": {"ωB97M-V": -9.4, "PBE0-D3(BJ)": -20.4, "r²SCAN-D4": -21.6, "ωB97M(2)": -7.1}, "agreement": "The 4 values agree on its sign. They span 14 kJ/mol, or 153% of ωB97M-V's.", "its_parts_kJ_per_mol": {"ωB97M-V electronic energy": -2.4, "spin–orbit shift": 0.0, "PBE0-D3(BJ) zero-point energy": -1.3, "heating to 298 K": -5.7}, "PBE0-D3(BJ)_entropy_at_298_K_J_per_mol_K": -169, "ωB97M-V_Gibbs_energy_at_1_bar_kJ_per_mol": {"298 K": 41, "500 K": 75, "700 K": 108}, "D3(BJ)_dispersion's_part_of_PBE0's_value_kJ_per_mol": -18.8}, "saddle_in_PBE0-D3(BJ)": {"imaginary_wavenumber_cm⁻¹": 924, "breaking": [{"bond": "N–H", "length_Å": 1.34, "order": 0.42}, {"bond": "Mg–N", "length_Å": 3.113, "order": 0.0}], "forming": [{"bond": "N–H", "length_Å": 1.243, "order": 0.47}, {"bond": "Mg–N", "length_Å": 2.037, "order": 0.23}], "moving_hydrogen's_intrinsic_charge_e": 0.27, "centre's_intrinsic_charge_e": 1.56, "atoms_Å": "Mg 0.000 0.000 0.000; C -1.527 4.993 -0.959; C -1.515 3.797 -1.907; C -2.933 3.318 -2.183; N -0.756 2.695 -1.363; C 0.553 2.545 -1.471; C 1.378 3.580 -2.195; N 1.126 1.472 -0.947; C 2.574 1.331 -0.987; C 2.950 -0.120 -1.247; C 3.192 1.824 0.317; H -1.965 4.702 -0.002; H -2.115 5.817 -1.369; H -0.516 5.355 -0.766; H -1.093 4.115 -2.866; H -3.536 4.121 -2.610; H -2.928 2.478 -2.879; H -3.411 2.987 -1.258; H 1.824 3.152 -3.094; H 0.788 4.442 -2.487; H 2.193 3.929 -1.562; H 3.000 1.919 -1.805; H 4.035 -0.232 -1.298; H 2.585 -0.769 -0.447; H 2.520 -0.467 -2.187; H 2.797 1.246 1.157; H 4.279 1.715 0.310; H 2.951 2.874 0.495; C -0.543 -2.083 -3.021; C -0.587 -2.825 -1.695; C -2.006 -3.296 -1.392; N -0.083 -1.953 -0.669; C 0.413 -2.371 0.485; C 0.547 -3.822 0.853; N 0.775 -1.400 1.315; C 1.328 -1.660 2.619; C 2.850 -1.770 2.577; C 0.904 -0.545 3.562; H -0.912 -2.707 -3.838; H -1.167 -1.186 -2.970; H 0.475 -1.770 -3.254; H 0.051 -3.715 -1.801; H -2.046 -3.849 -0.452; H -2.669 -2.432 -1.299; H -2.391 -3.941 -2.186; H 1.533 -4.030 1.266; H -0.187 -4.077 1.621; H 0.381 -4.475 0.000; H 0.934 -2.601 3.027; H 3.260 -1.981 3.568; H 3.283 -0.834 2.219; H 3.172 -2.562 1.898; H 1.276 0.417 3.196; H -0.184 -0.485 3.623; H 1.302 -0.700 4.567; N -1.733 1.019 0.326; H -1.332 1.935 -0.565; H -1.895 1.438 1.233; H -2.604 0.569 0.068"}}, "rates": {"method": "Transition-state theory for this one path, with no tunnelling or recrossing, for a free precursor molecule in 100 Pa of the co-reactant. It's capped where the step or its reverse would outrun the collisions of hard spheres 5 Å across. Where the two bind by over about 90 kJ/mol, most of the precursor can be held as their complex, and reacts more slowly than this. It's the forward rate alone, in the high-pressure limit, so a small molecule at a reactor's pressure can be far slower, and a surface far faster. The rates aren't checked against measurements, and an error of 10 kJ/mol changes one 8-fold at 300 °C. The methods share their entropies, whose error can be tenfold too, and isn't in the spread.", "200 °C": {"log10_of_the_rate_per_s": {"ωB97M-V": -2.6, "PBE0-D3(BJ)": -3.0, "r²SCAN-D4": -3.0, "ωB97M(2)": -2.9}, "spread_across_methods_in_powers_of_ten": 0.4, "in_ωB97M-V": {"set_by": "the products' parting", "ΔH_kJ_per_mol": 116, "log10_of_the_prefactor_of_exp(−ΔH/RT)_per_s": 10.3}}, "300 °C": {"log10_of_the_rate_per_s": {"ωB97M-V": -0.3, "PBE0-D3(BJ)": -0.6, "r²SCAN-D4": -0.6, "ωB97M(2)": -0.5}, "spread_across_methods_in_powers_of_ten": 0.4, "in_ωB97M-V": {"set_by": "the products' parting", "ΔH_kJ_per_mol": 116, "log10_of_the_prefactor_of_exp(−ΔH/RT)_per_s": 10.4}}, "400 °C": {"log10_of_the_rate_per_s": {"ωB97M-V": 1.4, "PBE0-D3(BJ)": 1.1, "r²SCAN-D4": 1.1, "ωB97M(2)": 1.2}, "spread_across_methods_in_powers_of_ten": 0.3, "in_ωB97M-V": {"set_by": "the products' parting", "ΔH_kJ_per_mol": 117, "log10_of_the_prefactor_of_exp(−ΔH/RT)_per_s": 10.4}}}, "species": [{"species": "Mg(iPr-amd)2", "name": "bis(N,N'-diisopropylacetamidinato)magnesium", "formula": "C16H34MgN4", "spin": "singlet", "starts_relaxed": {"by the learned potential": 48, "by DFT, until clearly higher": 2}, "in_PBE0-D3(BJ)": {"bonds_to_the_centre": [{"ligand": "iPr-amd", "count": 2, "binds": "by 2 of its 2 possible donor atoms", "distances_Å": {"Mg–N": [2.048, 2.05]}, "sum_of_those_bonds'_orders": 0.38, "ligand's_intrinsic_charge_e": -0.78}], "angles_degrees": {"N–Mg–N": [66, 134, 135]}, "centre's_charge_e": {"intrinsic": 1.56, "Bader": 1.72}, "dipole_moment_D": 0.05, "highest_filled_level_eV": -5.4, "orbital_gap_eV": 5.13, "zero_point_energy_kJ_per_mol": 1282.3, "entropy_at_298_K_J_per_mol_K": 746, "strongest_harmonic_infrared_bands_[cm⁻¹,km/mol]": [[1461, 210], [1526, 156], [1569, 1465], [3038, 198], [3117, 337]], "atoms_Å": "Mg 0.000 0.000 0.000; C -3.233 1.762 0.046; C -2.165 2.402 -0.827; C -2.548 2.307 -2.300; N -0.911 1.748 -0.561; C 0.278 2.284 -0.804; C 0.472 3.684 -1.314; N 1.302 1.475 -0.568; C 2.677 1.880 -0.699; C 3.493 0.695 -1.191; C 3.226 2.396 0.628; H -3.324 0.699 -0.193; H -4.207 2.231 -0.111; H -2.970 1.849 1.101; H -2.117 3.466 -0.554; H -3.511 2.786 -2.493; H -1.797 2.781 -2.934; H -2.620 1.257 -2.596; H 0.871 3.656 -2.330; H -0.459 4.244 -1.331; H 1.192 4.221 -0.698; H 2.775 2.682 -1.442; H 4.548 0.957 -1.299; H 3.419 -0.131 -0.479; H 3.120 0.344 -2.154; H 3.161 1.611 1.385; H 4.272 2.700 0.536; H 2.650 3.251 0.987; C 0.173 -2.337 -2.841; C -0.477 -2.898 -1.586; C -1.962 -3.153 -1.819; N -0.260 -1.968 -0.509; C -0.307 -2.290 0.777; C -0.510 -3.691 1.278; N -0.167 -1.262 1.604; C -0.118 -1.400 3.035; C 1.321 -1.544 3.524; C -0.779 -0.186 3.670; H 0.045 -3.011 -3.689; H -0.280 -1.375 -3.099; H 1.240 -2.174 -2.682; H 0.006 -3.862 -1.373; H -2.434 -3.575 -0.930; H -2.467 -2.211 -2.050; H -2.123 -3.842 -2.652; H 0.251 -3.950 2.014; H -1.480 -3.771 1.773; H -0.478 -4.420 0.473; H -0.677 -2.288 3.359; H 1.365 -1.643 4.612; H 1.899 -0.662 3.236; H 1.803 -2.416 3.080; H -0.254 0.725 3.369; H -1.816 -0.099 3.344; H -0.759 -0.246 4.760"}}, {"species": "NH3", "name": "ammonia", "formula": "H3N", "smiles": "N", "spin": "singlet"}, {"species": "Mg(NH2)(iPr-amd)", "name": "amido(N,N'-diisopropylacetamidinato)magnesium", "formula": "C8H19MgN3", "spin": "singlet", "starts_relaxed": {"by the learned potential": 32, "by DFT, until clearly higher": 2}, "in_PBE0-D3(BJ)": {"bonds_to_the_centre": [{"ligand": "NH2", "count": 1, "distances_Å": {"Mg–N": 1.898}, "bond_order": 0.42, "relaxed_force_constant_N_per_m": 259, "ligand's_intrinsic_charge_e": -0.82}, {"ligand": "iPr-amd", "count": 1, "binds": "by 2 of its 2 possible donor atoms", "distances_Å": {"Mg–N": [2.034, 2.036]}, "sum_of_those_bonds'_orders": 0.4, "ligand's_intrinsic_charge_e": -0.77}], "angles_degrees": {"N–Mg–N": [67, 146, 147]}, "centre's_charge_e": {"intrinsic": 1.59, "Bader": 1.71}, "dipole_moment_D": 3.3, "highest_filled_level_eV": -5.65, "orbital_gap_eV": 5.25, "zero_point_energy_kJ_per_mol": 705.5, "entropy_at_298_K_J_per_mol_K": 537, "strongest_harmonic_infrared_bands_[cm⁻¹,km/mol]": [[299, 100], [711, 136], [1459, 127], [1562, 831], [3120, 146]], "atoms_Å": "Mg 0.000 0.000 0.000; N 0.110 0.787 1.724; H 0.833 1.405 2.060; H -0.549 0.677 2.480; C 3.006 -1.170 -2.640; C 2.050 0.018 -2.630; C 2.747 1.260 -2.100; N 0.887 -0.236 -1.817; C -0.140 -0.983 -2.206; C -0.248 -1.601 -3.569; N -1.078 -1.155 -1.281; C -2.300 -1.879 -1.527; C -2.734 -2.568 -0.243; C -3.399 -0.952 -2.036; H 2.523 -2.066 -3.034; H 3.888 -0.962 -3.251; H 3.338 -1.389 -1.622; H 1.754 0.229 -3.667; H 2.074 2.118 -2.115; H 3.070 1.099 -1.068; H 3.629 1.501 -2.696; H -0.146 -2.686 -3.492; H -1.225 -1.398 -4.007; H 0.521 -1.235 -4.244; H -2.136 -2.659 -2.281; H -2.908 -1.826 0.541; H -3.659 -3.129 -0.389; H -1.963 -3.255 0.107; H -4.324 -1.501 -2.229; H -3.609 -0.180 -1.291; H -3.100 -0.450 -2.958"}}, {"species": "HiPr-amd", "name": "N,N'-diisopropylacetamidine", "formula": "C8H18N2", "smiles": "CC(=NC(C)C)NC(C)C", "spin": "singlet"}], "run_times": ["search over shapes, conformers and spins, with the learned potential OrbMol-v2, 4 runs (4 to 55 atoms): 11 to 646 s each on 4 vCPUs (AMD EPYC).", "PBE0-D3(BJ) relaxations and vibrations, in the DFT code (55 atoms): 643 s on 32 vCPUs (AMD EPYC).", "single points in four functionals, with PBE0's charges and bond orders, in the DFT code, 2 runs (55 to 59 atoms): 287 to 410 s each on 32 vCPUs (AMD EPYC).", "PBE0-D3(BJ) relaxations and vibrations, in the DFT code (4 atoms): 7 s on 4 vCPUs (AMD EPYC).", "single points in four functionals, with PBE0's charges and bond orders, in the DFT code (4 atoms): 15 s on 4 vCPUs (AMD EPYC).", "PBE0-D3(BJ) relaxations and vibrations, in the DFT code, 2 runs (28 to 31 atoms): 95 to 286 s each on 16 vCPUs (AMD EPYC).", "single points in four functionals, with PBE0's charges and bond orders, in the DFT code, 2 runs (28 to 31 atoms): 60 to 121 s each on 16 vCPUs (AMD EPYC).", "search for the saddle point, with the learned potential OrbMol-v2 (59 atoms): 3,988 s on 4 vCPUs (AMD EPYC).", "PBE0-D3(BJ) saddle search and vibrations, in the DFT code (59 atoms): 555 s on 32 vCPUs (AMD EPYC)."]}